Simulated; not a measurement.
{"material": "VPt₂ on ZnO(10-10)", "family": "contacts to zinc oxide and gallium oxide", "design": {"semiconductor": "ZnO", "face": "(10-10)", "contact": "VPt2"}, "name": "VPt₂ on ZnO(10-10)", "semiconductor": "ZnO", "semiconductor_face": "(10-10)", "contact": "VPt2", "contact_structure": "relaxed from COD 1538092", "contact_space_group": "Immm", "spin": "none, so any magnetic order is left out", "terminating_element": null, "segregated_element": null, "method": "Periodic cells of alternating semiconductor and contact, each with two interfaces and its own orientation of the contact, which takes the strain. The learned potential PET-MAD chose each cell's endings and arrangement. Our DFT code then relaxed all but the semiconductor's middle in r²SCAN (PAW, 480 eV). A barrier joins r²SCAN's Fermi level to the bulk's HSE06 band edges through the electrostatic potential in that middle, with spin–orbit coupling in the valence edge. It and the interface energy are means of the cell's two interfaces. The interface energy is against the bulk semiconductor and the strained contact, whose strain energy is the learned potential's, at the chemical potentials given, which are in the middle of any range that is left free, and against the pure element for any added atoms. That with no reservoir has each cell at the potentials that favour it least, of those that the two crystals allow. A relaxation has settled once its forces are under 0.12 eV/Å and the next step promises under 0.03 eV, or once they are under 0.35 eV/Å and two steps have gained under 0.03 eV.", "check_against_measurements": {"summary": "This method failed its comparison with measurements on such contacts. Against published electron barriers of 28 contacts on ZnO and β-Ga₂O₃, it was 0.57 eV off (root mean square), and 0.28 eV too low on average. The difference between two contacts was 0.75 eV off, which is worse than the 0.25 eV of predicting none, as it makes barriers vary with the metal far more than measured ones do. Compounds and interface energies are unchecked. That comparison came before the search was made to favour stoichiometric faces, and a rerun of most of its cases was still worse than predicting none. The calculated gaps of ZnO and β-Ga₂O₃ are only 2.50 and 4.19 eV, against a measured 3.35 (as quoted in Allen's thesis, University of Canterbury, 2008) and 4.88 (as quoted by Mock et al., Physical Review B 96, 245205, 2017), so hole barriers are probably too low. So these values are this method's, and aren't known to be a real contact's.", "properties": {}}, "notes": ["with one cell, the barrier is that of the arrangement found, and another search could give a different one", "every interface is clean and at 0 K; the search lets the outer 3 to 4 Å of each crystal mix, which for a reactive metal can take up most or all of the contact, as that may be only 11 Å thick", "the search is short and can miss the lowest arrangement, and the barriers have no image lowering or band bending", "the k-mesh is shifted to leave out the zone's centre, so states at a band's very edge aren't sampled; a negative barrier means that the Fermi level lies in the band, and its size is rough", "VASP supplied the band edges' small steps from the k-mesh to the true extrema, and the spin–orbit shift", "in choosing the cells, any more or less O than a stoichiometric face has was priced at whichever end of the semiconductor's range of chemical potentials favours it least"], "caution": "Some of these results are doubtful; see the notes after them.", "electron_barrier_eV": -0.03, "hole_barrier_eV": 2.53, "hse06_band_gap_eV": 2.5, "interface_energy_J_per_m2": 1.35, "interface_energy_with_no_reservoir_J_per_m2": 1.63, "values_are": "means over the cells", "cells_without_a_result": 0, "barrier_standard_error_eV": 0.27, "barrier_standard_error_is": "from the 0.27 eV by which such a contact's cells usually scatter", "chemical_potentials_against_the_elements_eV": {"Zn": -1.64, "O": -1.64, "V": -0.9, "Pt": -0.45}, "cells": [{"contact_face": "(011)", "contact_strains_percent": [1.6, -0.0], "area_angstrom2": 50.8, "formula": "O54Pt32V18Zn54", "electron_barrier_eV": -0.03, "hole_barrier_eV": 2.53, "interface_energy_J_per_m2": 1.35, "k_mesh": [4, 4, 1], "largest_force_eV_per_angstrom": 0.079, "relaxation_settled": true, "thickest_mixed_layer_angstrom": 0.1, "contact_atoms": 50, "contact_atoms_over_3.6_angstrom_from_the_semiconductors": 29, "structure_from_the_learned_potential": {"lattice_angstrom": [[3.239, 5.226, 0.0], [-6.478, 5.226, 0.0], [1.019, 2.643, 40.182]], "species": ["Pt", "Pt", "Pt", "Pt", "Pt", "Pt", "Pt", "Pt", "V", "Zn", "V", "V", "O", "Zn", "O", "O", "Zn", "O", "O", "Zn", "Zn", "O", "Zn", "Zn", "O", "Zn", "O", "O", "Zn", "O", "O", "Zn", "Zn", "Zn", "O", "O", "O", "O", "Zn", "Zn", "Zn", "Zn", "O", "Zn", "O", "Zn", "O", "Zn", "O", "Zn", "O", "Zn", "O", "Zn", "O", "Zn", "O", "Zn", "O", "Zn", "O", "Zn", "O", "Zn", "O", "Zn", "O", "Zn", "O", "Zn", "O", "Zn", "O", "Zn", "O", "Zn", "O", "Zn", "O", "Zn", "O", "Zn", "O", "Zn", "O", "Zn", "O", "Zn", "O", "Zn", "Zn", "Zn", "O", "O", "O", "O", "Zn", "Zn", "Zn", "O", "O", "Zn", "O", "O", "Zn", "O", "Zn", "Zn", "Zn", "O", "O", "Zn", "O", "Zn", "O", "O", "Zn", "O", "V", "Zn", "V", "V", "Pt", "Pt", "Pt", "Pt", "Pt", "Pt", "Pt", "Pt", "V", "V", "V", "V", "Pt", "Pt", "Pt", "Pt", "Pt", "Pt", "Pt", "Pt", "V", "V", "V", "V", "Pt", "Pt", "Pt", "Pt", "Pt", "Pt", "Pt", "Pt", "V", "V", "V", "V"], "cartesian_positions_angstrom": [[-1.529, 7.878, -15.552], [-5.579, 5.245, -15.537], [0.106, 2.632, -15.494], [-0.711, 5.236, -15.481], [-3.907, 7.166, -14.281], [-3.13, 4.518, -14.259], [1.729, 4.576, -14.271], [-2.28, 1.972, -14.222], [0.061, 1.141, -13.381], [-1.611, 6.565, -13.338], [-2.334, 9.199, -13.352], [-0.727, 3.955, -13.234], [-0.029, 2.596, -12.228], [-4.546, 8.285, -12.116], [-5.621, 5.253, -12.056], [-0.89, 5.241, -12.036], [-3.146, 2.99, -11.894], [-1.473, 8.344, -10.371], [-1.85, 3.12, -10.273], [-4.884, 5.083, -10.229], [-1.625, 5.074, -10.207], [1.705, 3.256, -10.216], [1.612, 5.13, -9.834], [-0.081, 2.59, -9.524], [-3.251, 5.797, -9.41], [-3.11, 7.767, -9.395], [0.039, 0.627, -9.308], [-0.064, 5.76, -9.24], [-0.066, 7.726, -9.13], [-0.018, 3.17, -7.578], [-3.212, 8.442, -7.539], [-3.242, 5.216, -7.465], [-3.207, 10.425, -7.402], [-0.038, 5.124, -7.336], [-3.248, 3.243, -7.37], [1.618, 5.81, -6.542], [-1.646, 5.847, -6.524], [-4.839, 5.858, -6.541], [-4.86, 7.837, -6.593], [-1.59, 2.569, -6.525], [-1.652, 7.823, -6.484], [-1.626, 5.216, -4.634], [-1.612, 3.239, -4.688], [-4.855, 5.242, -4.65], [-1.625, 8.489, -4.66], [1.622, 5.211, -4.634], [1.618, 3.232, -4.722], [-3.239, 2.62, -3.74], [0.0, 5.866, -3.74], [-3.239, 7.846, -3.74], [-3.239, 5.866, -3.74], [0.0, 2.62, -3.74], [0.0, 0.64, -3.74], [0.0, 5.233, -1.87], [0.0, 3.253, -1.87], [-3.239, 5.233, -1.87], [-3.239, 3.253, -1.87], [0.0, 0.008, -1.87], [-3.239, 8.479, -1.87], [-1.619, 2.62, -0.935], [1.619, 5.866, -0.935], [-1.619, 7.846, -0.935], [-1.619, 5.866, -0.935], [1.619, 2.62, -0.935], [-4.858, 5.866, -0.935], [1.619, 5.233, 0.935], [1.619, 3.253, 0.935], [-1.619, 5.233, 0.935], [-1.619, 3.253, 0.935], [-4.858, 5.233, 0.935], [-1.619, 8.479, 0.935], [0.0, 2.62, 1.87], [0.0, 0.64, 1.87], [-3.239, 2.62, 1.87], [0.0, 5.866, 1.87], [-3.239, 7.846, 1.87], [-3.239, 5.866, 1.87], [0.0, 0.008, 3.74], [-3.239, 8.479, 3.74], [0.0, 5.233, 3.74], [0.0, 3.253, 3.74], [-3.239, 5.233, 3.74], [-3.239, 3.253, 3.74], [1.619, 2.62, 4.644], [-4.864, 5.865, 4.68], [-1.623, 2.597, 4.638], [1.62, 5.845, 4.717], [-1.616, 7.848, 4.646], [-1.616, 5.87, 4.664], [-1.598, 5.196, 6.488], [-4.888, 5.225, 6.526], [1.624, 5.218, 6.586], [1.616, 3.234, 6.535], [-1.581, 8.471, 6.536], [-1.642, 3.219, 6.533], [-3.226, 5.86, 7.395], [-3.211, 7.842, 7.381], [-0.018, 2.577, 7.39], [0.004, 7.776, 7.458], [-0.029, 5.808, 7.521], [0.011, 0.605, 7.563], [-3.174, 5.105, 9.158], [-3.214, 8.49, 9.279], [-0.012, 3.206, 9.29], [-0.132, 5.192, 9.395], [-3.216, 3.148, 9.394], [-6.43, 5.225, 9.477], [-4.842, 7.685, 9.867], [-1.647, 7.757, 10.207], [-4.656, 5.826, 10.25], [1.53, 5.796, 10.257], [-1.578, 2.562, 10.298], [-1.765, 5.801, 10.369], [-3.372, 5.64, 11.885], [-2.181, 8.426, 12.01], [-0.786, 3.203, 12.016], [1.358, 5.337, 12.122], [0.112, 0.675, 12.254], [-0.095, 2.158, 13.243], [-0.993, 4.776, 13.321], [-2.428, 9.817, 13.38], [-1.707, 7.427, 13.419], [0.671, 6.605, 14.225], [-4.124, 6.578, 14.248], [1.544, 3.925, 14.268], [-3.338, 3.991, 14.323], [-0.068, 0.644, 15.482], [-0.869, 3.228, 15.493], [-2.505, 8.482, 15.576], [-1.678, 5.881, 15.586], [-0.119, 7.761, 16.651], [-4.192, 5.163, 16.675], [1.486, 2.506, 16.652], [0.674, 5.114, 16.622], [-2.68, 6.99, 17.889], [-3.491, 9.621, 17.858], [-1.058, 1.771, 17.836], [-1.865, 4.37, 17.866], [-5.047, 6.312, 18.936], [0.629, 3.701, 18.923], [-0.177, 6.31, 18.915], [-4.228, 3.7, 18.926], [-1.901, 2.947, 20.098], [-2.705, 5.555, 20.101], [-3.526, 8.19, 20.102], [2.138, 5.589, 20.095], [-1.195, 7.436, 21.274], [-5.25, 4.824, 21.279], [0.415, 2.216, 21.284], [-0.389, 4.828, 21.277], [-3.557, 6.742, 22.323], [2.106, 4.138, 22.341], [-1.942, 1.525, 22.354], [-2.745, 4.127, 22.342], [-0.457, 3.425, 23.552], [-1.241, 6.008, 23.554], [-2.03, 8.603, 23.562], [-6.112, 5.987, 23.524]]}, "structure_relaxed_in_r2scan": {"lattice_angstrom": [[3.239, 5.226, 0.0], [-6.478, 5.226, 0.0], [0.996, 2.635, 40.206]], "species": ["Pt", "Pt", "Pt", "Pt", "Pt", "Pt", "Pt", "Pt", "V", "Zn", "V", "V", "O", "Zn", "O", "O", "Zn", "O", "O", "Zn", "Zn", "O", "Zn", "Zn", "O", "Zn", "O", "O", "Zn", "O", "O", "Zn", "Zn", "Zn", "O", "O", "O", "O", "Zn", "Zn", "Zn", "Zn", "O", "Zn", "O", "Zn", "O", "Zn", "O", "Zn", "O", "Zn", "O", "Zn", "O", "Zn", "O", "Zn", "O", "Zn", "O", "Zn", "O", "Zn", "O", "Zn", "O", "Zn", "O", "Zn", "O", "Zn", "O", "Zn", "O", "Zn", "O", "Zn", "O", "Zn", "O", "Zn", "O", "Zn", "O", "Zn", "O", "Zn", "O", "Zn", "Zn", "Zn", "O", "O", "O", "O", "Zn", "Zn", "Zn", "O", "O", "Zn", "O", "O", "Zn", "O", "Zn", "Zn", "Zn", "O", "O", "Zn", "O", "Zn", "O", "O", "Zn", "O", "V", "Zn", "V", "V", "Pt", "Pt", "Pt", "Pt", "Pt", "Pt", "Pt", "Pt", "V", "V", "V", "V", "Pt", "Pt", "Pt", "Pt", "Pt", "Pt", "Pt", "Pt", "V", "V", "V", "V", "Pt", "Pt", "Pt", "Pt", "Pt", "Pt", "Pt", "Pt", "V", "V", "V", "V"], "cartesian_positions_angstrom": [[-1.513, 7.891, -15.579], [-5.549, 5.252, -15.55], [0.128, 2.644, -15.532], [-0.677, 5.251, -15.497], [-3.898, 7.185, -14.313], [-3.092, 4.54, -14.302], [1.759, 4.594, -14.31], [-2.233, 1.992, -14.268], [0.11, 1.136, -13.377], [-1.576, 6.608, -13.362], [-2.296, 9.272, -13.337], [-0.619, 4.011, -13.247], [-0.036, 2.608, -12.219], [-4.532, 8.255, -12.148], [-5.613, 5.293, -12.002], [-0.906, 5.246, -12.018], [-3.106, 2.984, -11.946], [-1.499, 8.385, -10.319], [-1.865, 3.132, -10.262], [-4.879, 5.117, -10.216], [-1.641, 5.094, -10.222], [1.691, 3.284, -10.221], [1.605, 5.169, -9.912], [-0.084, 2.615, -9.572], [-3.252, 5.825, -9.384], [-3.13, 7.798, -9.411], [0.013, 0.658, -9.294], [-0.064, 5.77, -9.236], [-0.088, 7.74, -9.145], [-0.024, 3.18, -7.565], [-3.223, 8.457, -7.513], [-3.244, 5.22, -7.481], [-3.221, 10.441, -7.428], [-0.037, 5.132, -7.364], [-3.252, 3.25, -7.355], [1.61, 5.819, -6.527], [-1.646, 5.854, -6.518], [-4.847, 5.862, -6.537], [-4.87, 7.842, -6.607], [-1.594, 2.575, -6.539], [-1.658, 7.832, -6.494], [-1.626, 5.215, -4.652], [-1.613, 3.239, -4.673], [-4.855, 5.242, -4.668], [-1.625, 8.488, -4.645], [1.622, 5.208, -4.65], [1.617, 3.229, -4.706], [-3.239, 2.62, -3.74], [0.0, 5.866, -3.74], [-3.239, 7.846, -3.74], [-3.239, 5.866, -3.74], [0.0, 2.62, -3.74], [0.0, 0.64, -3.74], [0.0, 5.233, -1.87], [0.0, 3.253, -1.87], [-3.239, 5.233, -1.87], [-3.239, 3.253, -1.87], [0.0, 0.008, -1.87], [-3.239, 8.479, -1.87], [-1.619, 2.62, -0.935], [1.619, 5.866, -0.935], [-1.619, 7.846, -0.935], [-1.619, 5.866, -0.935], [1.619, 2.62, -0.935], [-4.858, 5.866, -0.935], [1.619, 5.233, 0.935], [1.619, 3.253, 0.935], [-1.619, 5.233, 0.935], [-1.619, 3.253, 0.935], [-4.858, 5.233, 0.935], [-1.619, 8.479, 0.935], [0.0, 2.62, 1.87], [0.0, 0.64, 1.87], [-3.239, 2.62, 1.87], [0.0, 5.866, 1.87], [-3.239, 7.846, 1.87], [-3.239, 5.866, 1.87], [0.0, 0.008, 3.74], [-3.239, 8.479, 3.74], [0.0, 5.233, 3.74], [0.0, 3.253, 3.74], [-3.239, 5.233, 3.74], [-3.239, 3.253, 3.74], [1.62, 2.618, 4.66], [-4.864, 5.863, 4.667], [-1.622, 2.596, 4.655], [1.622, 5.845, 4.702], [-1.616, 7.849, 4.667], [-1.615, 5.871, 4.648], [-1.593, 5.204, 6.494], [-4.885, 5.233, 6.539], [1.637, 5.222, 6.6], [1.618, 3.241, 6.526], [-1.584, 8.478, 6.536], [-1.633, 3.226, 6.526], [-3.222, 5.876, 7.37], [-3.217, 7.857, 7.419], [-0.011, 2.586, 7.42], [0.011, 7.782, 7.472], [-0.018, 5.817, 7.495], [0.017, 0.614, 7.556], [-3.16, 5.139, 9.163], [-3.23, 8.524, 9.281], [-0.0, 3.215, 9.287], [-0.113, 5.203, 9.404], [-3.202, 3.178, 9.367], [-6.416, 5.26, 9.524], [-4.84, 7.742, 9.977], [-1.636, 7.789, 10.196], [-4.636, 5.86, 10.239], [1.535, 5.814, 10.26], [-1.588, 2.58, 10.317], [-1.739, 5.842, 10.306], [-3.385, 5.656, 11.919], [-2.111, 8.47, 11.973], [-0.79, 3.201, 11.996], [1.364, 5.332, 12.153], [0.128, 0.674, 12.234], [-0.133, 2.143, 13.242], [-0.992, 4.786, 13.34], [-2.48, 9.781, 13.376], [-1.752, 7.397, 13.382], [0.679, 6.62, 14.258], [-4.148, 6.562, 14.273], [1.535, 3.923, 14.271], [-3.385, 3.963, 14.356], [-0.063, 0.628, 15.508], [-0.873, 3.242, 15.492], [-2.518, 8.473, 15.582], [-1.696, 5.888, 15.58], [-0.156, 7.768, 16.668], [-4.202, 5.157, 16.688], [1.487, 2.488, 16.649], [0.647, 5.108, 16.645], [-2.692, 6.994, 17.888], [-3.51, 9.613, 17.864], [-1.073, 1.763, 17.826], [-1.883, 4.367, 17.848], [-5.068, 6.32, 18.934], [0.602, 3.7, 18.92], [-0.2, 6.309, 18.92], [-4.248, 3.708, 18.936], [-1.91, 2.956, 20.105], [-2.716, 5.564, 20.101], [-3.538, 8.194, 20.111], [2.133, 5.593, 20.094], [-1.18, 7.449, 21.27], [-5.234, 4.835, 21.287], [0.423, 2.223, 21.28], [-0.38, 4.837, 21.274], [-3.549, 6.766, 22.332], [2.112, 4.15, 22.346], [-1.936, 1.537, 22.36], [-2.736, 4.142, 22.36], [-0.446, 3.437, 23.552], [-1.236, 6.018, 23.534], [-2.021, 8.613, 23.571], [-6.112, 5.997, 23.522]]}}], "notes_on_the_results": {"notes": ["at electron barriers under 0.37 eV the Fermi level is inside r²SCAN's own conduction band, whose electrons may hold the barrier up", "the search could add or remove atoms at the chemical potentials given, as if from a reservoir, and the interface energy includes what that gained; had the two crystals been their only source, with pure elements left over, the same cells would give 1.63 J/m², or less if those elements reacted in turn"]}, "run_times": ["structure search with the learned potential PET-MAD, 2 runs (150 to 158 atoms): 681 to 931 s each on 16 vCPUs (AMD EPYC).", "r²SCAN relaxation in our DFT code (158 atoms): 223 s on 16 vCPUs (Intel Xeon).", "r²SCAN single point in our DFT code (158 atoms): 1,467 s on 16 vCPUs (Intel Xeon)."]}